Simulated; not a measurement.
{"formula": "Ti2Ag", "space_group": "I4/mmm", "property": "core-level shift in X-ray photoemission", "of": {"line": "Ag 3d", "reference": "silver, in space group 225"}, "method": {"name": "r²SCAN without spin–orbit coupling, with a core electron lifted to the Fermi level on one atom in a supercell of 27 atoms, and the valence electrons relaxed (ΔSCF). Our own script subtracts the reference crystal's result", "program": "VASP 6.6.1", "known_error": "In our tests on 43 lines of metals it missed the measured shifts by 0.3 eV on average, and Pd's and Pt's in intermetallics were about 0.6 too high."}, "notes": ["A positive shift is a higher binding energy than the reference's. The initial-state part is from the level's depth in the ground state, and the screening part is positive where the hole is screened less well than in the reference. Satellites, vibrations and surfaces are left out.", "The level's depth is from the crystal's own cell, and the screening part from two runs of the supercell with the same settings, with the hole and without. There the hole's atom is a species of its own, and the others may have softer PAW files.", "The reference was calculated at its measured structure."], "values": {"binding_energy_from_the_fermi_level_eV": 368.73, "binding_energy_shift_eV": 0.43, "initial_state_part_eV": 0.68, "screening_part_eV": -0.26, "counted_from": "the Fermi level", "reference_counted_from": "the Fermi level"}, "structure": {"cell": {"a": 2.936, "c": 11.888}, "sites": [["Ti", "4e", 0, 0, 0.3284], ["Ag", "2a", 0, 0, 0]], "relaxed_in": "r²SCAN", "starting_structure": "a calculated one from the Materials Project"}, "ground_state": {"method": "r²SCAN", "program": "our DFT code", "energy_above_hull_meV_per_atom": 0, "magnetic_order": "none"}, "run_times": {"this_property": ["VASP, r²SCAN ground state with its core levels, 2 runs: 19 s (1 atom, 23×23×23 k-mesh) and 60 s (3 atoms, 4,096 k-points) on 16 vCPUs.", "VASP, r²SCAN ΔSCF core-level binding energy from a ground state and a core-hole run, 2 runs (27 atoms): 3.0 min (4×4×4 k-mesh) and 5.7 min (75 k-points) on 16 vCPUs (AMD EPYC).", "Together these used 2.7 vCPU-hours.", "Its runs, timed or not, include those on its reference."]}}